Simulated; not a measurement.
{"property": "core-level binding energies and their shifts (XPS)", "surface": "bare C54-TiSi₂(001)", "species": "Ta(NMe2)5 (pentakis(dimethylamido)tantalum), after a reaction on the surface. It is split into C8H24N4Ta (bonded to the surface's Si and Ti) and C2H6N (bonded to the surface's Ti). Within the adsorbate 1 Ta–N bond opened. Within the slab 2 Si–Si bonds opened.", "series": ["Core levels of the products of the adsorption of compounds of Ta on bare C54-TiSi₂(001), changing the ligands", "Core levels of the products of the adsorption of Ta(NMe2)5 on bare silicides and aluminides, changing the compound"], "slab": "The slab was cut from the bulk crystal, with 4 atomic layers. The lowest 2 are held at the bulk's places. Here its cell has 32 Ti, 64 Si, Ta, 10 C, 5 N and 30 H in all, on 1.57 nm², which makes 0.64 of the added species per nm². This four-layer slab takes a slight (2×1) distortion, which is calculated and not a measured one. The clean face is metastable, as a rearranged form of a slab of 96 atoms lies about 1.1 eV lower in r²SCAN+rVV10.", "definition": "A binding energy is the energy that takes one electron out of that atom's core shell, with the other electrons relaxed and the nuclei held, as in the main line of an X-ray photoelectron spectrum (XPS). It counts from the Fermi level. For a shift from a gas, the clean face's work function is added. A shift is this line less the other, so that a positive one is a higher binding energy. Its initial-state part is the change in the depth of the shell's Kohn–Sham level without a hole, and its final-state part is the rest, which is negative where the hole is better screened. Satellites, multiplets and vibrations are left out.", "method": "Plane-wave PAW DFT in VASP 6.6.1, in r²SCAN, RPBE and PBEsol, all on that one structure, with a cutoff of 450 eV, real-space projectors, Gaussian smearing of 0.15 eV, a Γ-centred 3×3 mesh, and the Coulomb kernel cut off across the vacuum. The PAW files are Ti_sv, Si_GW, Ta_pv, C, N_GW and H. Each energy is the difference of two self-consistent total energies, with and without the hole (ΔSCF). The hole is spherical and has no spin, and the rest of the core is frozen. The runs have no spin. The electron goes to the Fermi level. Our own classical correction, for a charge and its mirror image with the calculated dipole, takes out the repulsion of the hole's periodic images. Charges are Bader's, from critic2, and count the hole's own. They're only a rough guide to a shift, since a hole makes its atom's basin swell, and the border between two atoms of one element moves easily. So a species' gain of Bader electrons overstates what the hole draws from the slab, most of all where its atom is bonded to the surface. A bond here is a distance within about 0.4 Å of the sum of two covalent radii.", "scale": "The calculation gives only differences, so each functional is made to match one measured line of each element, which no shift depends on: Ta 4f7/2 at 21.6 eV from the Fermi level in tantalum (as given by the X-Ray Data Booklet); N 1s at 405.52 eV in NH3 gas (as given by Jana and Herbert, 2023); C 1s at 290.84 eV in CH4 gas (as given by Wang and Chong, 2025); Ti 2p3/2 at 453.8 eV from the Fermi level in titanium (as given by the X-Ray Data Booklet); Si 2p3/2 at 107.1 eV in SiH4 gas (our estimate from the 107.3 eV that Ozaki et al., 2016 give for Si 2p, which we take for the doublet's centre).", "known_errors": "Our lab check was on faces of metals, clean and with atoms or small molecules. r²SCAN missed 19 measured shifts of the substrate's own top atoms by 0.07 eV on average, or 20% of their mean size (RPBE by 0.06 eV and PBEsol by 0.06 eV), and by 0.1 at most, and had the right sign in 15 of the 15 of 0.2 eV or more. It missed 34 binding energies by 0.20 eV on average, or 0.05% (RPBE by 0.26 eV and PBEsol by 0.27 eV), and by 0.7 at most. In a change of those from one species or surface to another it missed by 0.29 eV, or 23% of the changes' mean size. That met our own marks. It had no case like this one, with such a species on this sort of substrate, so these values' errors may be larger. A transition metal's own line in a compound is less sure: r²SCAN missed 6 measured shifts of Ti, Cr, Fe and Co between gases by 0.45 eV on average, or 18% (HSE06 by 0.30 eV). The scale of Ta and Ti is set in a metallic crystal, and carries over to other materials less well. On such scales r²SCAN's binding energies of gases were off from measurements by -0.1 to +0.1 eV for Sn, -1.2 to -0.3 eV for Ti, -1.1 to -0.3 eV for Cr, +0.3 to +0.4 eV for Fe and +0.2 to +0.9 eV for Co (at most 0.3%), and no other element was tested. A distance between such a line and another element's has that error too, and shifts between like compounds should be surer. On the molecules by which we chose the PAW files, r²SCAN's shifts differed on average from those of all-electron PySCF, whose whole core relaxes, by 0.19 eV for Ta (6%; 3 molecules; 0.07 eV in the final-state part alone), 0.04 eV for N (1%; 8 molecules; 0.02 eV in the final-state part alone), 0.05 eV for C (1%; 10 molecules; 0.03 eV in the final-state part alone), 0.09 eV for Ti (3%; 3 molecules; 0.10 eV in the final-state part alone) and 0.18 eV for Si (7%; 6 molecules; 0.11 eV in the final-state part alone). In tests on Al, Cu or Ru, a line moved by 0.02 eV on average and 0.07 at most with the holes twice as far apart, at the same coverage (6 holes, in PBEsol); by 0.01 eV on average and 0.02 at most with a finer k-mesh (6 holes, in PBEsol); by 0.04 eV on average and 0.14 at most with a cutoff of 600 eV and exact projectors (6 holes, in r²SCAN). At the top of a tall species the holes' distance moved one by 0.11 eV. No thicker slab of a metal was tested. No shift of a surface species from a free molecule was checked against measurements, and such a one also has the error of the face's vacuum level. The lines are for this coverage, and include the field of the species in the other cells. In three PBEsol tests outside metals, a quarter of the coverage moved a line by 0.14 to 0.37 eV, or 14 to 27% of the species' change to the vacuum level. A line also depends on its structure: bonds 0.02 Å shorter moved one molecule's Hf 4f by 0.22 eV.", "substrate": {"about": "Its own lines are of a hole in a supercell of 108 atoms of the bulk crystal, at the slab's calculated lattice. The scales' crystals have lattices of their own, so even a pure metal's line can differ a little from the one that sets its scale.", "binding_energy_eV": {"Ti 2p3/2": {"r²SCAN": 453.35, "RPBE": 453.39, "PBEsol": 453.36}, "Si 2p3/2": {"r²SCAN": 98.97, "RPBE": 99.08, "PBEsol": 99.16}}, "clean_face's_work_function_eV": {"r²SCAN": 3.76, "RPBE": 3.66, "PBEsol": 3.84}, "work_function_with_the_species_in_r²SCAN_eV": 3.09}, "lines": [{"line": "Ta 4f7/2", "atom": "Ta1", "which_is": "Ta in C8H24N4Ta, bonded to 4 N, and to 2 Si of the surface", "atoms_like_it_with_itself": 1, "bond_lengths_ang": {"N": [2.03, 2.04, 2.28, 2.31], "surface Si": [2.62, 2.64]}, "height_over_the_clean_face's_outermost_heavy_atom_ang": 2.2, "binding_energy_eV": {"r²SCAN": 23.66, "RPBE": 23.45, "PBEsol": 23.36}, "shifts": [{"from": "free Ta(NMe2)5's Ta bonded to 5 N", "eV": {"r²SCAN": -1.95, "RPBE": -1.89, "PBEsol": -1.69}, "initial-state_part_in_r²SCAN_eV": 0.61, "final-state_part_in_r²SCAN_eV": -2.56}], "in_r²SCAN": {"bader_charge_without_and_with_the_hole_e": [1.98, 1.44], "species'_gain_of_bader_electrons_with_the_hole": 1.26, "correction_for_the_hole's_images_already_included_eV": 0.0}}, {"line": "N 1s", "atom": "N2", "which_is": "N in C2H6N, bonded to 2 C, and to Ti of the surface", "atoms_like_it_with_itself": 1, "bond_lengths_ang": {"C": [1.45, 1.45], "surface Ti": [1.99]}, "height_over_the_clean_face's_outermost_heavy_atom_ang": 2.1, "binding_energy_eV": {"r²SCAN": 397.64, "RPBE": 397.65, "PBEsol": 397.84}, "shifts": [{"from": "free Ta(NMe2)5's N bonded to 2 C and Ta (the mean of 5 such atoms, at 402.88 eV in r²SCAN, which lie from 402.74 to 403.32)", "eV": {"r²SCAN": -1.48, "RPBE": -1.52, "PBEsol": -1.37}, "initial-state_part_in_r²SCAN_eV": 0.73, "final-state_part_in_r²SCAN_eV": -2.21}], "in_r²SCAN": {"bader_charge_without_and_with_the_hole_e": [-1.22, -1.2], "species'_gain_of_bader_electrons_with_the_hole": 0.58, "correction_for_the_hole's_images_already_included_eV": -0.01}}, {"line": "C 1s", "atom": "C3", "which_is": "C in C8H24N4Ta, bonded to 3 H and N, and to Ti of the surface", "atoms_like_it_with_itself": 1, "bond_lengths_ang": {"H": [1.1, 1.11, 1.12], "N": [1.44], "surface Ti": [2.64]}, "height_over_the_clean_face's_outermost_heavy_atom_ang": 2.5, "binding_energy_eV": {"r²SCAN": 285.96, "RPBE": 285.88, "PBEsol": 285.88}, "shifts": [{"from": "free Ta(NMe2)5's C bonded to 3 H and N", "eV": {"r²SCAN": -0.95, "RPBE": -1.05, "PBEsol": -0.92}, "initial-state_part_in_r²SCAN_eV": 1.47, "final-state_part_in_r²SCAN_eV": -2.42}], "in_r²SCAN": {"bader_charge_without_and_with_the_hole_e": [0.32, -0.79], "species'_gain_of_bader_electrons_with_the_hole": 0.62, "correction_for_the_hole's_images_already_included_eV": -0.01}}, {"line": "N 1s", "atom": "N4", "which_is": "N in C8H24N4Ta, bonded to 2 C and Ta, and to Ti of the surface", "atoms_like_it_with_itself": 2, "bond_lengths_ang": {"C": [1.47, 1.48], "Ta": [2.31], "surface Ti": [2.14]}, "height_over_the_clean_face's_outermost_heavy_atom_ang": 2.3, "binding_energy_eV": {"r²SCAN": 398.26, "RPBE": 398.26, "PBEsol": 398.42}, "shifts": [{"from": "free Ta(NMe2)5's N bonded to 2 C and Ta (the mean of 5 such atoms, at 402.88 eV in r²SCAN, which lie from 402.74 to 403.32)", "eV": {"r²SCAN": -0.86, "RPBE": -0.91, "PBEsol": -0.79}, "initial-state_part_in_r²SCAN_eV": 1.04, "final-state_part_in_r²SCAN_eV": -1.9}], "in_r²SCAN": {"bader_charge_without_and_with_the_hole_e": [-1.28, -1.21], "species'_gain_of_bader_electrons_with_the_hole": 0.65, "correction_for_the_hole's_images_already_included_eV": -0.01}}, {"line": "N 1s", "atom": "N5", "which_is": "N in C8H24N4Ta, bonded to 2 C and Ta", "atoms_like_it_with_itself": 1, "bond_lengths_ang": {"C": [1.44, 1.45], "Ta": [2.03]}, "height_over_the_clean_face's_outermost_heavy_atom_ang": 3.8, "binding_energy_eV": {"r²SCAN": 398.07, "RPBE": 398.07, "PBEsol": 398.25}, "shifts": [{"from": "free Ta(NMe2)5's N bonded to 2 C and Ta (the mean of 5 such atoms, at 402.88 eV in r²SCAN, which lie from 402.74 to 403.32)", "eV": {"r²SCAN": -1.06, "RPBE": -1.1, "PBEsol": -0.96}, "initial-state_part_in_r²SCAN_eV": 0.74, "final-state_part_in_r²SCAN_eV": -1.8}], "in_r²SCAN": {"bader_charge_without_and_with_the_hole_e": [-1.26, -1.18], "species'_gain_of_bader_electrons_with_the_hole": 0.77, "correction_for_the_hole's_images_already_included_eV": -0.04}}, {"line": "N 1s", "atom": "N6", "which_is": "N in C8H24N4Ta, bonded to 2 C and Ta", "atoms_like_it_with_itself": 1, "bond_lengths_ang": {"C": [1.44, 1.46], "Ta": [2.04]}, "height_over_the_clean_face's_outermost_heavy_atom_ang": 2.9, "binding_energy_eV": {"r²SCAN": 398.37, "RPBE": 398.36, "PBEsol": 398.52}, "shifts": [{"from": "free Ta(NMe2)5's N bonded to 2 C and Ta (the mean of 5 such atoms, at 402.88 eV in r²SCAN, which lie from 402.74 to 403.32)", "eV": {"r²SCAN": -0.75, "RPBE": -0.81, "PBEsol": -0.69}, "initial-state_part_in_r²SCAN_eV": 1.21, "final-state_part_in_r²SCAN_eV": -1.96}], "in_r²SCAN": {"bader_charge_without_and_with_the_hole_e": [-1.21, -1.16], "species'_gain_of_bader_electrons_with_the_hole": 0.73, "correction_for_the_hole's_images_already_included_eV": -0.02}}, {"line": "C 1s", "atom": "C7", "which_is": "C in C8H24N4Ta, bonded to 3 H and N", "atoms_like_it_with_itself": 7, "bond_lengths_ang": {"H": [1.09, 1.1, 1.1], "N": [1.47]}, "height_over_the_clean_face's_outermost_heavy_atom_ang": 3.0, "binding_energy_eV": {"r²SCAN": 285.58, "RPBE": 285.53, "PBEsol": 285.51}, "shifts": [{"from": "free Ta(NMe2)5's C bonded to 3 H and N", "eV": {"r²SCAN": -1.33, "RPBE": -1.4, "PBEsol": -1.29}, "initial-state_part_in_r²SCAN_eV": 0.58, "final-state_part_in_r²SCAN_eV": -1.91}], "in_r²SCAN": {"bader_charge_without_and_with_the_hole_e": [0.35, -0.77], "species'_gain_of_bader_electrons_with_the_hole": 0.57, "range_of_the_like_atoms'_initial-state_shifts_from_this_one_eV": [-0.17, 0.49], "correction_for_the_hole's_images_already_included_eV": -0.02}}, {"line": "C 1s", "atom": "C8", "which_is": "C in C2H6N, bonded to 3 H and N", "atoms_like_it_with_itself": 2, "bond_lengths_ang": {"H": [1.09, 1.1, 1.1], "N": [1.45]}, "height_over_the_clean_face's_outermost_heavy_atom_ang": 2.8, "binding_energy_eV": {"r²SCAN": 285.48, "RPBE": 285.45, "PBEsol": 285.44}, "shifts": [{"from": "free Ta(NMe2)5's C bonded to 3 H and N", "eV": {"r²SCAN": -1.43, "RPBE": -1.48, "PBEsol": -1.36}, "initial-state_part_in_r²SCAN_eV": 0.5, "final-state_part_in_r²SCAN_eV": -1.93}], "in_r²SCAN": {"bader_charge_without_and_with_the_hole_e": [0.33, -0.78], "species'_gain_of_bader_electrons_with_the_hole": 0.51, "range_of_the_like_atoms'_initial-state_shifts_from_this_one_eV": [0.0, 0.11], "correction_for_the_hole's_images_already_included_eV": -0.02}}, {"line": "Ti 2p3/2", "atom": "Ti9", "which_is": "surface Ti bonded to H and 8 Si, and to C of the species", "atoms_like_it_with_itself": 1, "bond_lengths_ang": {"H": [2.15], "Si": "2.54 to 2.86", "species C": [2.64]}, "height_over_the_clean_face's_outermost_heavy_atom_ang": 0.0, "binding_energy_eV": {"r²SCAN": 453.76, "RPBE": 453.77, "PBEsol": 453.74}, "shifts": [{"from": "the substrate's own line", "eV": {"r²SCAN": 0.41, "RPBE": 0.37, "PBEsol": 0.38}, "initial-state_part_in_r²SCAN_eV": 0.74, "final-state_part_in_r²SCAN_eV": -0.33}], "in_r²SCAN": {"bader_charge_without_and_with_the_hole_e": [1.24, 0.83], "correction_for_the_hole's_images_already_included_eV": 0.0}}, {"line": "Si 2p3/2", "atom": "Si10", "which_is": "surface Si bonded to 2 Si and 4 Ti, and to Ta of the species", "atoms_like_it_with_itself": 1, "bond_lengths_ang": {"Si": [2.43, 2.6], "Ti": [2.55, 2.66, 2.74, 2.77], "species Ta": [2.62]}, "height_over_the_clean_face's_outermost_heavy_atom_ang": -0.1, "binding_energy_eV": {"r²SCAN": 98.83, "RPBE": 98.95, "PBEsol": 99.05}, "shifts": [{"from": "the substrate's own line", "eV": {"r²SCAN": -0.14, "RPBE": -0.13, "PBEsol": -0.11}, "initial-state_part_in_r²SCAN_eV": -0.11, "final-state_part_in_r²SCAN_eV": -0.03}], "in_r²SCAN": {"bader_charge_without_and_with_the_hole_e": [-0.74, -1.26], "correction_for_the_hole's_images_already_included_eV": 0.0}}, {"line": "Ti 2p3/2", "atom": "Ti11", "which_is": "surface Ti bonded to 8 Si, and to N of the species", "atoms_like_it_with_itself": 3, "bond_lengths_ang": {"Si": "2.63 to 2.87", "species N": [1.99]}, "height_over_the_clean_face's_outermost_heavy_atom_ang": 0.2, "binding_energy_eV": {"r²SCAN": 454.26, "RPBE": 454.22, "PBEsol": 454.17}, "shifts": [{"from": "the substrate's own line", "eV": {"r²SCAN": 0.9, "RPBE": 0.83, "PBEsol": 0.81}, "initial-state_part_in_r²SCAN_eV": 1.09, "final-state_part_in_r²SCAN_eV": -0.19}], "in_r²SCAN": {"bader_charge_without_and_with_the_hole_e": [1.44, 1.04], "range_of_the_like_atoms'_initial-state_shifts_from_this_one_eV": [-0.14, 0.07], "correction_for_the_hole's_images_already_included_eV": 0.0}}, {"line": "Si 2p3/2", "atom": "Si12", "which_is": "surface Si bonded to 4 Ti, and to Ta of the species", "atoms_like_it_with_itself": 1, "bond_lengths_ang": {"Ti": [2.62, 2.74, 2.78, 2.8], "species Ta": [2.64]}, "height_over_the_clean_face's_outermost_heavy_atom_ang": 0.1, "binding_energy_eV": {"r²SCAN": 99.05, "RPBE": 99.15, "PBEsol": 99.26}, "shifts": [{"from": "the substrate's own line", "eV": {"r²SCAN": 0.08, "RPBE": 0.07, "PBEsol": 0.1}, "initial-state_part_in_r²SCAN_eV": 0.15, "final-state_part_in_r²SCAN_eV": -0.07}], "in_r²SCAN": {"bader_charge_without_and_with_the_hole_e": [-0.68, -1.13], "correction_for_the_hole's_images_already_included_eV": 0.0}}], "agreement_of_the_functionals": {"shifts_whose_sign_they_agree_on": 11, "shifts_whose_sign_they_disagree_on": 0, "other_shifts_within_0.1_eV_of_zero_in_one_or_more": 1, "their_mean_span": "0.11 eV, or 12% of the shifts' mean size"}, "clean_face's_top_atoms'_binding_energies_in_r²SCAN_eV": ["Si bonded to 2 Si and 4 Ti, 0.1 Å deep: 99.04", "Ti bonded to 8 Si, 0.1 Å deep: 453.74", "Ti bonded to 10 Si, 2.2 Å deep: 453.35", "Ti bonded to 10 Si, 2.1 Å deep: 453.68", "Si bonded to 2 Si and 5 Ti, 2.2 Å deep: 99.11"], "structure": {"about": "In Å, with z along the outward normal. The atoms with lines are numbered, and the rest of the species and the slab's nearest atoms follow.", "cell_ang": [[12.547, 0.0, 0.0], [-1.763, 12.492, 0.0], [0.0, 0.0, 23.0]], "atoms": ["Ta1 0.00 0.00 0.00", "N2 -3.53 -3.63 -0.14", "C3 1.79 2.72 0.25", "N4 -1.82 1.43 0.11", "N5 -0.86 -1.01 1.54", "N6 1.16 1.52 0.71", "C7 -1.63 2.72 0.78", "C8 -3.04 -4.76 0.62", "Ti9 2.45 3.16 -2.27", "Si10 0.78 0.95 -2.32", "Ti11 -3.03 -3.21 -2.03", "Si12 -1.11 -1.17 -2.09", "C -1.19 -0.35 2.79", "C -1.24 -2.40 1.65", "H -0.54 -0.71 3.61", "H -1.07 0.73 2.72", "H -2.22 -0.56 3.09", "H -1.13 -2.92 0.70", "H -2.30 -2.46 1.93", "H -0.67 -2.93 2.42", "C 1.46 1.35 2.13", "H 1.86 3.48 1.04", "H 1.17 3.20 -0.54", "H 2.83 2.56 -0.10", "H 1.18 0.36 2.49", "H 0.95 2.11 2.74", "H 2.54 1.46 2.31", "C -4.64 -3.04 0.59", "H -2.08 -5.11 0.26", "H -3.74 -5.62 0.56", "H -2.94 -4.50 1.68", "H -5.52 -3.71 0.59", "H -4.95 -2.09 0.16", "H -4.37 -2.87 1.64", "C -3.07 0.87 0.65", "H -1.47 2.58 1.86", "H -2.51 3.36 0.66", "H -0.77 3.26 0.38", "H -3.95 1.42 0.28", "H -3.18 -0.18 0.38", "H -3.09 0.94 1.74", "C 1.70 -2.65 0.78", "N 1.82 -1.38 0.06", "C 3.07 -0.79 0.56", "H 0.86 -3.24 0.43", "H 2.61 -3.26 0.64", "H 1.58 -2.47 1.86", "H 3.93 -1.42 0.29", "H 3.23 0.21 0.15", "H 3.05 -0.72 1.65", "Ti -1.89 1.50 -2.03", "Ti 1.60 -1.56 -2.08", "Si 1.12 -0.30 -4.37", "Si -0.33 3.82 -2.39", "Si 1.98 4.48 -4.39", "Ti 0.24 2.35 -4.39", "Si 3.38 0.79 -2.39", "Si 2.92 1.89 -4.46", "Ti -0.66 -2.34 -4.39", "Si -3.73 -0.69 -2.33", "Si -1.52 0.23 -4.31", "Si -0.20 -3.65 -2.26", "Si -5.76 -2.40 -2.36", "Si -2.08 -5.72 -2.34", "Si 4.27 5.14 -2.26", "Si -2.44 -4.41 -4.38", "Si -3.37 -1.87 -4.39", "Si 5.15 2.72 -2.24", "Si -4.66 -5.41 -2.37", "Si 1.58 5.81 -2.24", "Si 4.28 -2.33 -2.34", "Si -4.86 2.19 -2.34", "Si -2.88 4.07 -2.27", "Si 2.46 -4.30 -2.23"]}, "run_times": ["the ground state of a slab in VASP, in PBEsol and then RPBE and then r²SCAN (142 atoms): 4,911 s on 16 vCPUs (AMD EPYC).", "a core hole of a slab in VASP, in PBEsol and then RPBE and then r²SCAN, 12 runs (142 atoms): 3,127 to 8,378 s each on 16 vCPUs (AMD EPYC, Intel Xeon)."]}